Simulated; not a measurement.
{"formula": "CsSc2F7", "space_group": "Cmmm", "property": "relaxed structure and formation energy", "method": {"name": "r²SCAN", "program": "dft", "known_error": "On oxides and halides in our tests, it missed measured formation enthalpies by 0.07 eV per atom and volumes by 1% on average. Its competing phases and elements may have used any of our builds. Put on one zero, their energies agreed within 0.13 meV per atom in nine of ten, but about one magnetic run in fifty ended in another state."}, "notes": ["A learned potential took the relaxation's first steps, and DFT finished it. No distortion of lower symmetry was looked for, except any that an order of spins or orbitals brings, so the crystal may be unstable against one.", "The hull is built from a list of measured and predicted phases of these elements, in the same method. Most of those were relaxed by a learned potential and then loosely by DFT, which in a few left the potential's cell as it was.", "In our tests the cohesive energies of 22 transition metals missed by 0.4 eV per atom on average, and a compound carries its elements' errors in proportion.", "A label such as F1 counts that element's sites, in the structure's order.", "The formation energy is relative to bcc Cs, hcp Sc (ferromagnetic in r²SCAN, unlike the real metal; the moments lower that metal by about 40 meV per Sc atom) and F₂ molecules.", "Our list of phases has no other structure of this formula, so none was compared.", "The gap of a halide in r²SCAN is typically 25 to 35% too narrow, by our tests."], "values": {"formation_energy_eV_per_atom": -4.049, "energy_above_hull_meV_per_atom": 8, "cohesive_energy_eV_per_atom": 5.54, "band_gap_eV": 6.18, "gap_is_direct": false, "least_direct_gap_eV": 6.39, "density_g_per_cm3": 3.97, "volume_Å3_per_atom": 14.87, "magnetic_order": "none", "dimensions_of_bonding": 3, "is_polar": false, "nearest_neighbours_Å": {"Sc–F": 2.06, "Cs–F": 2.93}, "neighbours": {"Cs": "10 F (8 at 2.93 and 2 at 3.39 Å) [8 more F at 3.85 to 3.91 Å]", "Sc": "7 F (4 at 2.06, 1 at 2.11 and 2 at 2.15 Å) [ScF₇ pentagonal bipyramid]", "F1": "2 Sc at 2.11 Å (180° apart)", "F2": "2 Sc at 2.06 Å (177° apart) and 1 Cs at 3.39 Å", "F3": "2 Sc at 2.06 and 2.15 Å (113° apart) and 2 Cs at 2.93 Å"}, "shortest_distances_of_other_pairs_Å": {"Sc–Sc": 3.52}, "lowest_mixture_of_other_formulas": [{"formula": "CsSc3F10", "space_group": "Pmma", "share_of_atoms": 0.7, "formation_energy_eV_per_atom": -4.124, "structure_is_from": "the Materials Project"}, {"formula": "CsScF4", "space_group": "Pmmn", "share_of_atoms": 0.3, "formation_energy_eV_per_atom": -3.9, "structure_is_by_analogy": true}], "energy_above_that_mixture_meV_per_atom": 8}, "structure": {"cell": {"a": 6.512, "b": 11.096, "c": 4.116}, "sites": [["Cs", "2a", 0, 0, 0], ["Sc", "4j", 0, 0.31, 0.5], ["F", "2c", 0.5, 0, 0.5], ["F", "4i", 0, 0.3052, 0], ["F", "8q", 0.1903, 0.1515, 0.5]], "relaxed_in": "r²SCAN", "before_relaxation": {"source": "a calculated one, made by putting other elements into a structure from the Materials Project or the Crystallography Open Database and relaxing it with the learned potential PET-OMat", "space_group": "Cmmm", "cell": {"a": 6.586, "b": 11.256, "c": 4.163}, "sites": [["Cs", "2a", 0, 0, 0], ["Sc", "4j", 0, 0.3106, 0.5], ["F", "2c", 0.5, 0, 0.5], ["F", "4i", 0, 0.3063, 0], ["F", "8q", 0.1904, 0.1518, 0.5]]}}, "notes_on_the_results": {"notes": ["Through its 7 F, Sc shares edges with 2 Sc, and corners with 3 Sc. That count leaves out Cs.", "The relaxed crystal is itself among the listed phases, one built by analogy with a form of KSc₂F₇.", "No moments survive from a start with parallel spins.", "The band gap is indirect, from the zone-boundary point k = (0.5, 0.5, 0.5) to the zone-boundary point k = (0, 1, 0). The least direct gap lies at the zone-boundary point k = (0, 1, 0). Here k is in the reciprocal axes of the conventional cell."]}, "run_times": {"relaxation_and_ground_state": ["The learned potential PET-MAD, first guess at the structure, which DFT may not use (10 atoms): 14 s on 4 vCPUs (Intel Xeon).", "r²SCAN single point, 2 runs (10 atoms): 16 s (60 k-points, spin-polarised) and 21 s (240 k-points) on 4 vCPUs (Intel Xeon).", "r²SCAN relaxation (10 atoms, 60 k-points, 6 steps): 14 s on 4 vCPUs (Intel Xeon).", "r²SCAN single point with band energies, 3 runs (10 atoms, 60 k-points): from 8 s (bands at 18 k-points) to 12 s (bands at 84 k-points) on 4 vCPUs (Intel Xeon), summing to 30 s.", "Together these used 6.3 vCPU-minutes."]}}